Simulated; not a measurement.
{"formula": "Be2Si2AsP3", "space_group": "C2", "property": "quasiparticle band gap", "method": {"name": "G₀W₀ from r²SCAN, without phonons or spin–orbit coupling, but for the values that name the coupling", "program": "dft", "known_error": "In our tests on 44 semiconductors without heavy atoms, none an oxide, G₀W₀ from r²SCAN missed the measured band gap by 0.15 eV on average, and was more often too wide."}, "notes": ["Those differ slightly, which adds to the error of any difference between the runs, and can by itself fail a check.", "For the gap with spin–orbit coupling, each band edge is moved as the coupling moves it in r²SCAN.", "The DFT code gives the quasiparticle levels, and our own scripts extrapolate them in plane waves and k-points and interpolate them onto a denser mesh of k-points.", "Coordinates of k are in the reciprocal axes of the conventional cell."], "values": {"band_gap_eV": 1.94, "gap_type": "indirect", "valence_top_at": "Γ", "conduction_bottom_at": "zone-boundary point k = (1, 0, 0)", "least_direct_gap_eV": 2.05, "least_direct_gap_at": "Γ", "numerical_error_eV": 0.06, "quasiparticle_weight_at_valence_top": 0.78, "quasiparticle_weight_at_conduction_bottom": 0.8, "gap_between_the_same_states_in_r²SCAN_eV": 1.29, "gap_between_the_same_states_with_bare_exchange_eV": 6.6, "band_gap_with_spin_orbit_eV": 1.9, "least_direct_gap_with_spin_orbit_eV": 2.01}, "structure": {"cell": {"a": 11.519, "b": 5.168, "c": 5.174, "beta": 116.53}, "sites": [["Be", "4c", 0.128, 0, 0.8702], ["Si", "4c", 0.1268, 0.4867, 0.3824], ["As", "2a", 0, 0.761, 0], ["P", "2b", 0, 0.2283, 0.5], ["P", "4c", 0.25, 0.2424, 0.2379]], "relaxed_in": "r²SCAN", "starting_structure": "a calculated one from the Open Quantum Materials Database"}, "ground_state": {"method": "r²SCAN", "program": "dft", "energy_above_hull_meV_per_atom": 4, "band_gap_eV": 1.29, "magnetic_order": "none"}, "notes_on_the_results": {"notes": ["On 100 k-points, with the screening and the empty bands cut off at 100 eV, G₀W₀'s gap is an unconverged 1.76 eV. Extrapolating the mesh, from 32 and 100 points, changes that by +0.01 eV. Extrapolating the basis, by runs with harder PAW files and cutoffs of up to 260 eV on a coarser mesh, and by a remainder that is fitted to higher cutoffs in small cells, changes it by +0.18 eV. The numerical error is about ±0.06 eV, mostly from the basis."]}, "run_times": {"this_property": ["G₀W₀@r²SCAN quasiparticle energies with their ground state, 2 runs (8 atoms, 334 bands, 100 eV screening cutoff): 16 s (8 k-points) and 41 s (32 k-points) on 4 vCPUs (Intel Xeon).", "G₀W₀@r²SCAN quasiparticle energies with their ground state (8 atoms, 100 k-points, 334 bands, 100 eV screening cutoff): 33 s on 16 vCPUs (AMD EPYC).", "G₀W₀@r²SCAN quasiparticle energies with their ground state, 3 runs (8 atoms, 8 k-points): from 58 s (360 bands, 105 eV screening cutoff) to 14 min (1,335 bands, 260 eV screening cutoff) on 4 vCPUs (AMD EPYC), summing to 18 min.", "r²SCAN single point with band energies (8 atoms, 75 k-points, bands at 32 k-points): 9 s on 4 vCPUs (AMD EPYC).", "r²SCAN+SOC single point with band energies (8 atoms, 75 k-points, with a search for the band edges over many further k-points): 11 s on 16 vCPUs (AMD EPYC).", "Together these used 88 vCPU-minutes."]}}